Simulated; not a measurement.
{"formula": "HfGe", "space_group": "Pnma", "property": "relaxed structure and formation energy", "method": {"name": "r²SCAN", "program": "dft", "known_error": "On alloys and other crystals with few anions or none in our tests, it missed measured formation enthalpies by 0.05 eV per atom and volumes by 1.5% on average. Its competing phases and elements may have used one too. Put on one zero, their energies agreed within 0.13 meV per atom in nine of ten, but about one magnetic run in fifty ended in another state."}, "notes": ["A learned potential took the relaxation's first steps, and DFT finished it. No distortion of lower symmetry was looked for, except any that an order of spins or orbitals brings, so the crystal may be unstable against one.", "The values with spin–orbit coupling rest on a further run, with no atom moved. All the others leave it out.", "The hull is built from a list of measured and predicted phases of these elements, in the same method. Most of those were relaxed by a learned potential and then loosely by DFT, which in a few left the potential's cell as it was.", "In our tests the cohesive energies of 22 transition metals missed by 0.4 eV per atom on average, and a compound carries its elements' errors in proportion.", "The states at the Fermi level are averaged over about 0.1 eV.", "The formation energy is relative to hcp Hf and diamond Ge.", "Our list of phases has no other structure of this formula, so none was compared."], "values": {"formation_energy_eV_per_atom": -0.69, "energy_above_hull_meV_per_atom": 2, "cohesive_energy_eV_per_atom": 5.81, "band_gap_eV": 0.0, "states_at_fermi_level_per_eV_per_atom": 0.17, "unenhanced_sommerfeld_coefficient_mJ_per_K2_per_mol_of_atoms": 0.4, "density_g_per_cm3": 11.49, "volume_Å3_per_atom": 18.15, "magnetic_order": "none", "formation_energy_with_spin_orbit_eV_per_atom": -0.694, "band_gap_with_spin_orbit_eV": 0.0, "states_at_fermi_level_with_spin_orbit_per_eV_per_atom": 0.14, "dimensions_of_bonding": 3, "is_polar": false, "nearest_neighbours_Å": {"Ge–Ge": 2.66, "Hf–Ge": 2.7}, "neighbours": {"Hf": "7 Ge at 2.70 to 3.01 Å and 8 Hf (6 at 3.46 and 2 at 3.69 Å)", "Ge": "2 Ge at 2.66 Å and 7 Hf at 2.70 to 3.01 Å"}, "lowest_mixture_of_other_formulas": [{"formula": "Hf5Ge4", "space_group": "Pnma", "share_of_atoms": 0.75, "formation_energy_eV_per_atom": -0.763, "structure_is_from": "the Materials Project"}, {"formula": "HfGe2", "space_group": "Cmcm", "share_of_atoms": 0.25, "formation_energy_eV_per_atom": -0.479, "structure_is_from": "the Materials Project"}], "energy_above_that_mixture_meV_per_atom": 2}, "measured": ["Measured: band gap 0 eV (metallic, no gap)."], "structure": {"cell": {"a": 6.962, "b": 3.914, "c": 5.33}, "sites": [["Hf", "4c", 0.1776, 0.25, 0.1346], ["Ge", "4c", 0.0484, 0.25, 0.6567]], "relaxed_in": "r²SCAN", "before_relaxation": {"source": "a calculated one, made by putting other elements into a structure from the Materials Project or the Crystallography Open Database and relaxing it with the learned potential PET-OMat", "space_group": "Pnma", "cell": {"a": 7.064, "b": 3.932, "c": 5.348}, "sites": [["Hf", "4c", 0.1804, 0.25, 0.1348], ["Ge", "4c", 0.0476, 0.25, 0.6579]]}}, "notes_on_the_results": {"notes": ["The relaxed crystal is itself among the listed phases, one built by analogy with a form of ZrGe.", "No lower state came from starting with parallel spins.", "It has no gap, as the valence and conduction bands overlap, by at least 0.59 eV.", "With spin–orbit coupling it has no gap, as the valence and conduction bands overlap by at least 0.35 eV. Without it there is none, as they overlap by at least 0.59 eV. The two overlaps come from different k-points, so a change in them needn't all be the coupling's."]}, "run_times": {"relaxation_and_ground_state": ["The learned potential PET-MAD, first guess at the structure, which DFT may not use (8 atoms): 14 s on 4 vCPUs (Intel Xeon).", "r²SCAN single point, 5 runs (8 atoms): from 7 s (72 k-points, spin-polarised) to 27 s (224 k-points, spin-polarised, light settings) on 4 vCPUs, summing to 81 s.", "r²SCAN relaxation, 2 runs (8 atoms): 22 s (280 k-points, 6 steps) and 34 s (630 k-points, 4 steps) on 4 vCPUs (Intel Xeon 6975P-C).", "r²SCAN single point with band energies, 4 runs (8 atoms, 280 k-points): from 18 s (bands at 39 k-points) to 65 s (bands at 853 k-points) on 4 vCPUs, summing to 2.1 min.", "r²SCAN single point with density of states (8 atoms, 180 k-points, 1,440-point k-mesh for the density of states): 19 s on 4 vCPUs (Intel Xeon).", "r²SCAN+SOC single point with density of states (8 atoms, 180 k-points, 1,440-point k-mesh for the density of states): 99 s on 4 vCPUs (AMD EPYC 9R45).", "r²SCAN+SOC single point with band energies (8 atoms, 180 k-points, bands at 16 k-points): 35 s on 4 vCPUs (Intel Xeon 6975P-C).", "Together these used 29 vCPU-minutes."]}}